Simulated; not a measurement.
{"formula": "RbGeIO6", "space_group": "P312", "property": "Raman spectrum", "method": {"name": "harmonic modes at Γ, from force constants, Born charges and Raman tensors by perturbation theory in r²SCAN, with Placzek's formula for a powder's areas at 532 nm and 300 K, off resonance", "program": "The DFT code, with our own scripts for the modes, their symmetries and their areas", "known_error": "In our tests on 40 insulators, half of 110 measured Raman lines were met within 1.4%, and nine in ten within 7%; the line of largest area was the one that is measured strongest in 8 of 10 crystals (whose spectra we took from memory), and no efficiency was set against a measured one."}, "notes": ["Strongest means of largest area. Widths aren't calculated, and a narrow line may stand taller.", "Only a few kinds of bond are examined in naming a mode's motion, so it may also stretch others.", "Stability away from Γ wasn't calculated.", "The values leave out spin–orbit coupling.", "The remaining notes are on the crystal's structure and ground state.", "The gap in r²SCAN is typically 20 to 30% too narrow, by our tests."], "values": {"lines_allowed_by_symmetry": 11, "strongest_line_cm-1": 704, "strongest_line_percent_of_area": 84, "strongest_line_efficiency_1e-9_per_cm_per_sr": 360, "total_efficiency_1e-9_per_cm_per_sr": 440, "lines": [{"frequency_cm-1": 71, "symmetry": "E", "area_percent_of_strongest": "<1", "kinetic_energy_and_motion": "Rb 77%"}, {"frequency_cm-1": 225, "symmetry": "E", "area_percent_of_strongest": 3, "kinetic_energy_and_motion": "O 100%"}, {"frequency_cm-1": 308, "symmetry": "A1", "area_percent_of_strongest": 3, "kinetic_energy_and_motion": "O 100%"}, {"frequency_cm-1": 324, "symmetry": "E", "area_percent_of_strongest": 2, "kinetic_energy_and_motion": "O 68%, Ge 32%"}, {"frequency_cm-1": 363, "symmetry": "E", "area_percent_of_strongest": "<1", "kinetic_energy_and_motion": "Ge 40%, I 36%, O 24%"}, {"frequency_cm-1": 457, "symmetry": "E", "area_percent_of_strongest": 1, "kinetic_energy_and_motion": "O 94%; stretches Ge–O"}, {"frequency_cm-1": 535, "symmetry": "E", "area_percent_of_strongest": 4, "kinetic_energy_and_motion": "O 87%; stretches Ge–O and I–O"}, {"frequency_cm-1": 620, "symmetry": "E", "area_percent_of_strongest": 2, "kinetic_energy_and_motion": "O 99%; stretches I–O"}, {"frequency_cm-1": 659, "symmetry": "A1", "area_percent_of_strongest": 1, "kinetic_energy_and_motion": "O 100%; stretches Ge–O"}, {"frequency_cm-1": 704, "symmetry": "A1", "area_percent_of_strongest": 100, "kinetic_energy_and_motion": "O 100%; stretches I–O"}, {"frequency_cm-1": 714, "symmetry": "E", "area_percent_of_strongest": 3, "kinetic_energy_and_motion": "O 95%; stretches I–O"}], "optical_modes_by_where_symmetry_allows_them": {"Raman": "3A1", "infrared": "5A2", "Raman and infrared": "8E"}, "mean_electronic_permittivity": 2.87}, "structure": {"cell": {"a": 5.035, "c": 6.434}, "sites": [["Rb", "1a", 0, 0, 0], ["Ge", "1d", "1/3", "2/3", 0.5], ["I", "1f", "2/3", "1/3", 0.5], ["O", "6l", 0.3835, 0.002, 0.6663]], "relaxed_in": "r²SCAN", "starting_structure": "a calculated one from the Materials Project"}, "ground_state": {"method": "r²SCAN", "program": "dft", "energy_above_hull_meV_per_atom": 19, "magnetic_order": "none"}, "notes_on_the_results": {"notes": ["In the vibration at 704 cm⁻¹, with the largest move of an atom taken as 0.1 Å, the first-order changes of length include +0.10 Å for I–O (1.89 Å long) and −0.08 Å for Rb–O (2.88 Å long).", "Polar modes are given at their transverse frequencies, with only the Raman area that is scattered within about 15 cm⁻¹ of those. Their longitudinal and oblique waves scatter at other frequencies, up to 746 cm⁻¹, and are left out of the lines, the total and the shares."]}, "run_times": {"this_property": ["r²SCAN DFPT Γ-point phonons, permittivity and Born charges with their ground state (9 atoms, 81 k-points, further k-points of its own for the field's response): 42 s on 4 vCPUs (Intel Xeon 6975P-C).", "r²SCAN DFPT Raman tensors and χ⁽²⁾ with their ground state (9 atoms, 3×3×3 k-mesh, 4×4×4 k-mesh for the density and further k-points of its own for the field's response): 5 s on one H100 GPU.", "Together these used 2.8 vCPU-minutes and 5 s of an H100."]}}